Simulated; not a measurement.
{"formula": "HoMnO3", "space_group": "P6_3cm", "property": "relaxed structure and ground state", "method": {"name": "r²SCAN+rVV10", "program": "our DFT code", "in_general": "The crystal is relaxed with density functional theory in our DFT code, a plane-wave PAW code, using r²SCAN+rVV10, with spin. That is r²SCAN, a meta-GGA functional, with the nonlocal rVV10 term for dispersion forces. DFT starts from a learned potential's guess (PET-MAD or PET-OMat) where that lies near the starting structure, and from the starting structure too where the guess goes far. A few collinear magnetic orders are tried wherever a moment survives, and the relaxation keeps the starting symmetry unless such an order lowers it. All this is at 0 K, for perfectly ordered crystals, without zero-point energy, spin–orbit coupling or a Hubbard U.", "caveats": ["Holding 4f in the core leaves false steps in formation energy. Beyond La's own error against measurement, our sesquioxides in plain r²SCAN are bound too weakly by 0.4 eV for each Pr, 0.25 for Nd and 0.1 for Sm, and too strongly by up to 0.1 for Tb to Er and 0.2 for Tm.", "The steps are smaller in alloys. The energy above competing phases mostly cancels these steps. A frozen 4f shell overstates the lanthanides' contraction. In our r²SCAN tests against measured cells, insulators' volumes were typically 2% too large with Pr or Nd and 1 to 2% too small with Dy to Tm, against 0.5% too large with Y, La or Lu.", "Our PAW files hold the 4f electrons of Ho in the core, as those of a trivalent ion, so its 4f moments and levels are left out unless a method treats that shell by name."]}, "notes": ["Ho is calculated as trivalent, with its 4f electrons held in the core, so their moment and levels are left out. Its PAW file is pslibrary's, regenerated by Quantum ESPRESSO 7.5's atomic code with an added f projector that was set by agreement with VASP.", "Holding 4f in the core leaves false steps in formation energy. Beyond La's own error against measurement, our sesquioxides in plain r²SCAN are bound too weakly by 0.4 eV for each Pr, 0.25 for Nd and 0.1 for Sm, and too strongly by up to 0.1 for Tb to Er and 0.2 for Tm. Gd's and Lu's, with 4f in the valence, are 0.15 and 0.2 too weak on that scale. The steps are smaller in alloys. The energy above competing phases mostly cancels these steps. A frozen 4f shell overstates the lanthanides' contraction. In our r²SCAN tests against measured cells, insulators' volumes were typically 2% too large with Pr or Nd and 1 to 2% too small with Dy to Tm, against 0.5% too large with Y, La or Lu."], "structure": {"cell": {"a": 6.056, "c": 11.393}, "sites": [["Ho", "2a", 0, 0, 0], ["Ho", "4b", "1/3", "2/3", 0.0469], ["Mn", "6c", 0.3337, 0, 0.2769], ["O", "2a", 0, 0, 0.3002], ["O", "4b", "1/3", "2/3", 0.2571], ["O", "6c", 0.3042, 0, 0.1138], ["O", "6c", 0.3617, 0, 0.4399]], "relaxed_in": "r²SCAN+rVV10", "starting_structure": "a measured one from the Crystallography Open Database", "before_relaxation": {"space_group": "P6_3cm", "cell": {"a": 6.141, "c": 11.412}, "sites": [["Ho", "2a", 0, 0, 0], ["Ho", "4b", "1/3", "2/3", 0.0425], ["Mn", "6c", 0.3224, 0, 0.2731], ["O", "2a", 0, 0, 0.2968], ["O", "4b", "1/3", "2/3", 0.2561], ["O", "6c", 0.3054, 0, 0.1131], ["O", "6c", 0.3567, 0, 0.4405]]}}, "values": {"volume_Å3_per_atom": 12.06, "density_g_per_cm3": 7.37, "band_gap_eV": 1.0, "least_direct_gap_eV": 1.0, "magnetic_order_without_4f_moments": "ferrimagnetic", "net_spin_moment_without_4f_moments_μB_per_formula_unit": 1.33, "largest_atomic_spin_moment_without_4f_moments_μB": 3.16}, "measured": ["Measured at an unlisted temperature: a = 6.141 Å and c = 11.412 Å (Muñoz et al., Chemistry of Materials 13, 1497, 2001; COD 4002323). The relaxed volume is 2.9% smaller. In the measured cell, the relaxed fractional coordinates put every atom within 0.08 Å of its measured place."], "notes_on_the_results": {"notes": ["Relaxed HoMnO₃: space group P6_3cm, 30 atoms in the primitive cell, 12.06 Å³ per atom, 7.37 g/cm³", "Neighbours: Ho1 and Ho2 have 7 O at 2.25 to 2.39 Å. Mn has 5 O at 1.86 to 2.04 Å [MnO₅ trigonal bipyramid]. O1 and O2 have 3 Mn at 2.03 to 2.04 Å and 1 Ho at 2.28 to 2.39 Å. O3 and O4 have 1 Mn at 1.86 to 1.87 Å and 3 Ho at 2.25 to 2.30 Å. The shortest Ho–Mn distance is 3.25 Å, Mn–Mn 3.49 Å and Ho–Ho 3.50 Å.", "Formation energy: −3.136 eV per atom, from hcp Ho (space group P6_3/mmc; taken without spin, though weak 5d moments would lower it by about 20 meV per atom), antiferromagnetic δ-Mn (space group Im-3m, lower in r²SCAN+rVV10 than its usual form) and O₂ molecules.", "Magnetism: undecided, since the lowest states are too close to rank with confidence. One has opposed spins and no net moment, and the results here are for another, which is ferrimagnetic, with a net moment of 1.33 μB per formula unit (μ₀M = 0.258 T). Spins are opposed in 2/3 of the Mn–Mn pairs at 3.50 Å. The moments within atomic spheres, whose radii are about 0.4 of each atom's shortest bond and so grow with it, are Mn 3.16 and −3.08 μB. Ho's 4f moment is left out, since its 4f electrons are held in the core.", "This is the lowest state found from 13 collinear starts. On the structure relaxed from parallel spins, rougher runs with fewer k-points give the states these energies in meV per Mn, by the share of Mn–Mn pairs that are opposed: this order (2/3 at 3.51 Å and 4/9 at 6.04 Å), −48; 2/3 at 3.51 Å and 5/9 at 6.04 Å, −48; 2/3 at 3.51 Å and 2/3 at 6.04 Å, −45; 4/9 at 3.51 Å and 2/9 at 6.04 Å, −28; parallel, 0. With each relaxed and with the full k-points, this state lies 50 meV per Mn below parallel spins. The list leaves out further states, from −28 up. In the list, the state at 0 is a metal.", "Band gap (r²SCAN+rVV10): 1.00 eV, direct, at Γ. Both edges belong to the majority spin."], "on_the_method": {"caveats": ["Its ground state is ferrimagnetic by opposed spins, unequal in size or number, on sites that are all alike in the starting structure."]}}, "run_times": {"this_calculation": ["The learned potential PET-OMat, first guess at the structure, which DFT may not use (30 atoms): 8 s on 4 vCPUs (AMD EPYC).", "Our DFT code, r²SCAN+rVV10 single point (30 atoms, 32 k-points, spin-polarised): 47 s on 4 vCPUs (AMD EPYC).", "Our DFT code, r²SCAN+rVV10 single point, 20 runs (spin-polarised): from 14 s (30 atoms, 75 k-points, light settings) to 2.8 min (60 atoms, 72 k-points) on 16 vCPUs, summing to 17 min.", "Our DFT code, r²SCAN+rVV10 relaxation, 4 runs (spin-polarised, 6 steps): from 29 s (30 atoms, 32 k-points) to 1.9 min (60 atoms, 45 k-points) on 16 vCPUs, summing to 4.9 min.", "Our DFT code, r²SCAN+rVV10 single point with band energies, 2 runs (30 atoms, 144 k-points, spin-polarised): 40 s (bands at 6 k-points) and 2.5 min (bands at 107 k-points) on 16 vCPUs.", "Together these used 6.6 vCPU-hours."]}}